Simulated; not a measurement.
{"formula": "InSb", "space_group": "P6_3mc", "property": "point defect", "of": {"defect": "Mg on In's site"}, "method": {"name": "HSE06 supercell at one k-point, with the atoms held where r²SCAN+rVV10 left them after a search in PBEsol, and corrected for its size", "program": "VASP 6.6.1, with our DFT code for the band gap and the permittivities, and pydefect 0.10.1 for the correction", "known_error": "Only two deep acceptors' levels were checked, which were 0.06 and 0.13 eV deeper than measured."}, "notes": ["Only the nearest neighbours are listed, so longer bonds may be left out.", "A shallow level's depth isn't the hybrid's own, since the model takes its mass and permittivity from the study in r²SCAN.", "The remaining notes are on the crystal's structure and ground state.", "A real form can lie above another if it is made at high pressure or temperature. DFT can also misrank two forms, as r²SCAN puts rutile above anatase, and hcp Co above bcc.", "With spin–orbit coupling a gap in r²SCAN+rVV10 is usually too narrow, so it needn't be nearer the real one than the gap without."], "caution": "Some of these results are doubtful; see the notes after them.", "structure": {"cell": {"a": 4.597, "c": 7.575}, "sites": [["In", "2b", "1/3", "2/3", 0], ["Sb", "2b", "1/3", "2/3", 0.3737]], "relaxed_in": "r²SCAN+rVV10", "starting_structure": "a calculated one from the Materials Project"}, "values": {"host_band_gap_eV": 0.37, "stable_charges": [0, -1], "transition_levels": [{"charges": "0/-1", "above_valence_band_eV": 0.03, "below_conduction_band_eV": 0.34, "kind": "shallow acceptor"}]}, "measured": ["Measured on InSb (F-43m): defect level above the valence band 0.0099 eV (for Mg, acceptor)."], "ground_state": {"method": "r²SCAN+rVV10", "program": "our DFT code", "energy_above_hull_meV_per_atom": 9, "magnetic_order": "none"}, "notes_on_the_results": {"notes": ["Charges from +1 to −1 were calculated, in a supercell of 48 atoms whose images lie 11.9 Å apart. There, at one mean-value k-point, away from Γ, VASP relaxed six defect structures with PBEsol, and then, with r²SCAN+rVV10, the best at each charge that the defect held. A relaxation stops, often at its first step in the second functional, once it is predicted to gain under 4 meV more in the first or 8 meV in the second, and that gain is counted. One that runs out of steps may have up to 50 meV left. The size correction (after Kumagai and Oba) uses a static permittivity of 14.0 to 15.3 by axis, from our DFT code's perturbation theory with r²SCAN. That functional gives this crystal a direct gap of only 0.14 eV, so the permittivity is a rough one, from a coarse k-mesh that avoids the points of high symmetry.", "VASP then ran HSE06 on two of the defect's structures and on the perfect cell, with the atoms held. Those are the states that were stable in r²SCAN or might become so, and the hybrid hasn't tested any other charge. The valence-band top is the perfect cell's highest level, moved by r²SCAN's step from its k-point to the true top, and the gap of 0.4 eV is HSE06's by our DFT code. Spin–orbit coupling is left out, and may narrow that gap by up to a few tenths of an eV.", "As the Fermi level rises through the gap, the defect's charge goes from 0 to −1. (0/−1) is shallow: no deeper state of its hole was found, and a hydrogen-like model with a calculated band mass of 0.44 free-electron masses binds it by roughly 0.029 eV. No positive state was found to be stable in the gap.", "Counting from the valence-band top, the study from r²SCAN+rVV10's energies, in the same gap, has (0/−1) shallow, about 0.029 eV from the valence-band top by a hydrogen-like model.", "At a charge of −1, it has 4 Sb at 2.78 Å, where In had 4 Sb at 2.82 Å.", "In HSE06 some of the charge is in a band at a charge of 0, so that state is left out.", "These further numbers aren't settled. A state at a charge of 0 isn't counted, since some of the charge is in a band. If it is counted, then by HSE06's own states, at 0 and −1, (0/−1) lies 0.08 eV inside the valence band. The energy of so spread a hole depends on the cell. At its one k-point, the perfect crystal's highest filled level lies 0.32 eV below the valence-band top, and the hole gains up to 0.08 eV by exchange with itself.", "The remaining notes are on the crystal's structure and ground state.", "The crystal lies 9 meV per atom above another structure of this formula, a measured one (COD 9008853) in space group F-43m.", "In r²SCAN+rVV10, a gap as narrow as this crystal's is often half the real one, or less."]}, "run_times": {"this_property": ["Our DFT code, r²SCAN single point, 2 runs (4 atoms): 12 s (75 k-points) and 14 s (320 k-points) on 4 vCPUs (Intel Xeon).", "Our DFT code, r²SCAN single point with band energies, 3 runs (4 atoms, 196 k-points): from 5 s (bands at 4 k-points) to 25 s (bands at 90 k-points) on 4 vCPUs, summing to 43 s.", "Our DFT code, HSE06 single point (4 atoms, 144 k-points): 15 s on 16 vCPUs (AMD EPYC).", "Our DFT code, HSE06 single point with band energies, 2 runs (4 atoms, 144 k-points, bands at 3 k-points): 29 to 39 s each on 16 vCPUs.", "Our DFT code, r²SCAN DFPT permittivity and Born charges with their ground state (4 atoms, 75 k-points): 98 s on 4 vCPUs (AMD EPYC).", "Our DFT code, r²SCAN DFPT Γ-point phonons with their ground state (4 atoms, 75 k-points): 3.7 min on 4 vCPUs (AMD EPYC).", "pydefect, finite-size charge corrections, 6 runs: 2 s each on 4 vCPUs, summing to 12 s.", "Its runs, timed or not, include those on the perfect crystal, and the semilocal search for the defect's structures."]}}